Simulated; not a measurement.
{"formula": "PdPt", "space_group": "P4/mmm", "property": "orbital make-up of the electronic states", "method": {"name": "r²SCAN, with Löwdin's projections of the states", "program": "our DFT code", "known_error": "In our tests on 61 crystals, our DFT code and VASP agreed within 0.05 eV on a centre and 1 point on a share nine times in ten, but another choice of orbitals often changes a share by 10 to 60% of itself, and typically moves a centre by 0.1 eV, or by 0.3 for an early metal's d and 0.7 for a metal's p."}, "notes": ["Our DFT code projects the states on free atoms' orbitals, made orthogonal by Löwdin's method, and our own script averages over energy, so counts and shares are approximate.", "A shell's centre is the mean energy of the middle 80% of its filled states, over all its element's atoms, and its marks are the means around their 10% and 90% points. Its count includes its share of the bonds, so a formally empty shell has one too.", "Energies are from the Fermi level, and states are counted down to −12 eV. A shell may have gaps between its marks, so its centre is a mean and needn't be a level. Weight in a distant band can pull a mark far out, and the centre too.", "Densities of states are of both spins, and are converged to about 5%, except beside narrow peaks and in dips. Those at the Fermi level are averaged over about 0.1 eV, so beside a steep edge they take in its tail.", "The rest of the states lies in shells that aren't named, such as most elements' outer s, or in no orbital, as between the atoms. Most metals' empty p shells aren't projected on, so their neighbours' counts and shares take in part of that weight.", "These states are calculated without spin–orbit coupling, which would split Pt 5d."], "caution": "The crystal's structure or ground state is in some doubt; see the notes after the results.", "values": {"filled_shells": {"Pd 4d": {"electrons_per_atom": 9.2, "centre_eV": -2.81, "lower_mark_eV": -5.3, "upper_mark_eV": -0.6}, "Pt 5d": {"electrons_per_atom": 8.9, "centre_eV": -3.14, "lower_mark_eV": -5.5, "upper_mark_eV": -0.6}}, "states_at_the_fermi_level_per_eV_per_atom": 1.62, "mean_states_per_eV_per_atom_in_ranges_from_the_fermi_level": {"−1.5 to 0 eV": 1.53, "−0.3 to 0 eV": 1.76, "0 to 0.3 eV": 1.21, "0 to 1.5 eV": 0.53}, "shares_at_the_fermi_level_percent": {"Pt 5d": 50, "Pd 4d": 46, "the rest": 5}, "states_at_the_fermi_level_per_eV_per_atom_of_its_element": {"Pd 4d": 1.49, "Pt 5d": 1.61}}, "structure": {"cell": {"a": 2.769, "c": 3.933}, "sites": [["Pd", "1a", 0, 0, 0], ["Pt", "1d", 0.5, 0.5, 0.5]], "relaxed_in": "r²SCAN", "starting_structure": "a calculated one from the Alexandria database"}, "ground_state": {"method": "r²SCAN", "program": "our DFT code", "energy_above_hull_meV_per_atom": 8, "magnetic_order": "ferromagnetic", "kind_of_order_is_decided_in_this_method": false}, "notes_on_the_results": {"notes": ["Within 1.5 eV of the Fermi level the density of states, per eV and atom and averaged over about 0.1 eV, is highest (1.83) at −0.25 eV. Within 1.5 eV of the Fermi level it is lowest (0.25) at +1.40 eV.", "The remaining notes are on the crystal's structure and ground state.", "The crystal lies 8 meV per atom above another structure of this formula, one from the Materials Project in space group R-3m.", "The magnetic order is undecided, since the lowest states are too close to rank with confidence. DFT often gives a metal weak moments that the real one lacks, so this one's may not be real.", "The moments vanish in a run with spin–orbit coupling, so the magnetic order that is given may exist only without it."]}, "run_times": {"this_property": ["Our DFT code, r²SCAN single point with density of states, 2 runs (2 atoms, 9,792-point k-mesh for the density of states, spin-polarised): 28 s (1,521 k-points) and 39 s (5,054 k-points) on 4 vCPUs (Intel Xeon)."]}}